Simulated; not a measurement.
{"series": "Responses to fields and strains: AlN with n Li on cation sites and 2n Si on cation sites, in a cell of 48 formula units, stress-free", "what_changes": "the number n", "about": "These values are gathered from the members' own records, and the series may have further members that aren't given here. A pair of members is compared in the methods that have both. The methods disagree on it if two put it in opposite orders, each by more than any stated margin, and it's otherwise too close to tell if one is within that margin. Signs are counted likewise. A percentage is null where the mean size is within the margin. Agreement between methods doesn't show that they're right.", "quantities": [{"quantity": "the wurtzite phase's static permittivity along c", "methods_and_checks": ["DFT, for one domain at 0 K, from structures that the learned potential PET-MAD proposed. Each functional has its own relaxations. Against measurements, the static permittivity of stress-free cells in r²SCAN+rVV10 had errors of −35 to +15% (9 values) in AlN and its alloys."], "members": [{"member": "n = 0 (Al48N48)", "r²SCAN+rVV10": 9.15, "r²SCAN": 9.17, "PBEsol": 9.79, "LDA": 9.53, "HSE06": 9.15}, {"member": "n = 1 (Al45Si2LiN48)", "r²SCAN+rVV10": 9.3, "r²SCAN": 9.32, "PBEsol": 9.97, "LDA": 9.71, "HSE06": 9.3}, {"member": "n = 2 (Al42Si4Li2N48)", "r²SCAN+rVV10": 9.34, "r²SCAN": 9.36, "PBEsol": 10.01, "LDA": 9.75, "HSE06": 9.33}, {"member": "n = 4 (Al36Si8Li4N48)", "r²SCAN+rVV10": 9.15, "r²SCAN": 9.17, "PBEsol": 9.81, "LDA": 9.57, "HSE06": 9.14}, {"member": "n = 6 (Al30Si12Li6N48)", "r²SCAN+rVV10": 9.58, "r²SCAN": 9.59, "PBEsol": 10.56, "LDA": 10.28, "HSE06": 9.59}], "agreement": {"margin": 0.05, "all methods": {"on_each_member's_sign": {"agree": 5, "disagree": 0}, "on_each_pair's_order": {"agree": 8, "disagree": 0, "too_close_to_tell": 2}}, "r²SCAN against r²SCAN+rVV10": {"on_each_member's_sign": {"agree": 5, "disagree": 0}, "on_each_pair's_order": {"agree": 8, "disagree": 0, "too_close_to_tell": 2}, "mean_difference": 0.018, "mean_absolute_difference_as_percent_of_the_mean_size": 0.2, "mean_absolute_difference_in_changes_between_members_as_percent_of_their_mean_size": 1.9}, "PBEsol against r²SCAN+rVV10": {"on_each_member's_sign": {"agree": 5, "disagree": 0}, "on_each_pair's_order": {"agree": 8, "disagree": 0, "too_close_to_tell": 2}, "mean_difference": 0.724, "mean_absolute_difference_as_percent_of_the_mean_size": 7.8, "mean_absolute_difference_in_changes_between_members_as_percent_of_their_mean_size": 65.7}, "LDA against r²SCAN+rVV10": {"on_each_member's_sign": {"agree": 5, "disagree": 0}, "on_each_pair's_order": {"agree": 8, "disagree": 0, "too_close_to_tell": 2}, "mean_difference": 0.464, "mean_absolute_difference_as_percent_of_the_mean_size": 5.0, "mean_absolute_difference_in_changes_between_members_as_percent_of_their_mean_size": 61.9}, "HSE06 against r²SCAN+rVV10": {"on_each_member's_sign": {"agree": 5, "disagree": 0}, "on_each_pair's_order": {"agree": 8, "disagree": 0, "too_close_to_tell": 2}, "mean_difference": -0.002, "mean_absolute_difference_as_percent_of_the_mean_size": 0.1, "mean_absolute_difference_in_changes_between_members_as_percent_of_their_mean_size": 4.8}}}, {"quantity": "the wurtzite phase's e33, in C/m²", "methods_and_checks": ["DFT, for one domain at 0 K, from structures that the learned potential PET-MAD proposed. Each functional has its own relaxations. Against measurements, the constants e of stress-free cells in r²SCAN+rVV10 had errors of −13 to +24% (14 values) in AlN and its alloys."], "members": [{"member": "n = 0 (Al48N48)", "r²SCAN+rVV10": 1.51, "r²SCAN": 1.46, "PBEsol": 1.59, "LDA": 1.64, "HSE06": 1.53}, {"member": "n = 1 (Al45Si2LiN48)", "r²SCAN+rVV10": 1.52, "r²SCAN": 1.47, "PBEsol": 1.61, "LDA": 1.67, "HSE06": 1.54}, {"member": "n = 2 (Al42Si4Li2N48)", "r²SCAN+rVV10": 1.49, "r²SCAN": 1.44, "PBEsol": 1.57, "LDA": 1.63, "HSE06": 1.51}, {"member": "n = 4 (Al36Si8Li4N48)", "r²SCAN+rVV10": 1.39, "r²SCAN": 1.33, "PBEsol": 1.46, "LDA": 1.53, "HSE06": 1.4}, {"member": "n = 6 (Al30Si12Li6N48)", "r²SCAN+rVV10": 1.48, "r²SCAN": 1.41, "PBEsol": 1.69, "LDA": 1.75, "HSE06": 1.51}], "agreement": {"margin": 0.015, "all methods": {"on_each_member's_sign": {"agree": 5, "disagree": 0}, "on_each_pair's_order": {"agree": 5, "disagree": 3, "too_close_to_tell": 2}}, "r²SCAN against r²SCAN+rVV10": {"on_each_member's_sign": {"agree": 5, "disagree": 0}, "on_each_pair's_order": {"agree": 8, "disagree": 0, "too_close_to_tell": 2}, "mean_difference": -0.056, "mean_absolute_difference_as_percent_of_the_mean_size": 3.8, "mean_absolute_difference_in_changes_between_members_as_percent_of_their_mean_size": 17.2}, "PBEsol against r²SCAN+rVV10": {"on_each_member's_sign": {"agree": 5, "disagree": 0}, "on_each_pair's_order": {"agree": 6, "disagree": 2, "too_close_to_tell": 2}, "mean_difference": 0.106, "mean_absolute_difference_as_percent_of_the_mean_size": 7.2, "mean_absolute_difference_in_changes_between_members_as_percent_of_their_mean_size": 100.0}, "LDA against r²SCAN+rVV10": {"on_each_member's_sign": {"agree": 5, "disagree": 0}, "on_each_pair's_order": {"agree": 5, "disagree": 2, "too_close_to_tell": 3}, "mean_difference": 0.166, "mean_absolute_difference_as_percent_of_the_mean_size": 11.2, "mean_absolute_difference_in_changes_between_members_as_percent_of_their_mean_size": 100.0}, "HSE06 against r²SCAN+rVV10": {"on_each_member's_sign": {"agree": 5, "disagree": 0}, "on_each_pair's_order": {"agree": 8, "disagree": 0, "too_close_to_tell": 2}, "mean_difference": 0.02, "mean_absolute_difference_as_percent_of_the_mean_size": 1.4, "mean_absolute_difference_in_changes_between_members_as_percent_of_their_mean_size": 13.8}}}, {"quantity": "the wurtzite phase's d33 with its plane clamped, in pm/V", "methods_and_checks": ["DFT, for one domain at 0 K, from structures that the learned potential PET-MAD proposed. Each functional has its own relaxations. Against measurements, the constants d of stress-free cells in r²SCAN+rVV10 had errors of −22 to +28% (9 values) in AlN and its alloys."], "members": [{"member": "n = 0 (Al48N48)", "r²SCAN+rVV10": 3.92, "r²SCAN": 3.81, "PBEsol": 4.48, "LDA": 4.43, "HSE06": 4.02}, {"member": "n = 1 (Al45Si2LiN48)", "r²SCAN+rVV10": 4.06, "r²SCAN": 3.93, "PBEsol": 4.67, "LDA": 4.62, "HSE06": 4.16}, {"member": "n = 2 (Al42Si4Li2N48)", "r²SCAN+rVV10": 3.96, "r²SCAN": 3.85, "PBEsol": 4.56, "LDA": 4.52, "HSE06": 4.07}, {"member": "n = 4 (Al36Si8Li4N48)", "r²SCAN+rVV10": 3.75, "r²SCAN": 3.61, "PBEsol": 4.31, "LDA": 4.32, "HSE06": 3.81}, {"member": "n = 6 (Al30Si12Li6N48)", "r²SCAN+rVV10": 4.15, "r²SCAN": 3.99, "PBEsol": 5.27, "LDA": 5.21, "HSE06": 4.29}], "agreement": {"margin": 0.05, "all methods": {"on_each_member's_sign": {"agree": 5, "disagree": 0}, "on_each_pair's_order": {"agree": 9, "disagree": 0, "too_close_to_tell": 1}}, "r²SCAN against r²SCAN+rVV10": {"on_each_member's_sign": {"agree": 5, "disagree": 0}, "on_each_pair's_order": {"agree": 9, "disagree": 0, "too_close_to_tell": 1}, "mean_difference": -0.13, "mean_absolute_difference_as_percent_of_the_mean_size": 3.3, "mean_absolute_difference_in_changes_between_members_as_percent_of_their_mean_size": 13.8}, "PBEsol against r²SCAN+rVV10": {"on_each_member's_sign": {"agree": 5, "disagree": 0}, "on_each_pair's_order": {"agree": 9, "disagree": 0, "too_close_to_tell": 1}, "mean_difference": 0.69, "mean_absolute_difference_as_percent_of_the_mean_size": 17.4, "mean_absolute_difference_in_changes_between_members_as_percent_of_their_mean_size": 124.5}, "LDA against r²SCAN+rVV10": {"on_each_member's_sign": {"agree": 5, "disagree": 0}, "on_each_pair's_order": {"agree": 9, "disagree": 0, "too_close_to_tell": 1}, "mean_difference": 0.652, "mean_absolute_difference_as_percent_of_the_mean_size": 16.4, "mean_absolute_difference_in_changes_between_members_as_percent_of_their_mean_size": 118.1}, "HSE06 against r²SCAN+rVV10": {"on_each_member's_sign": {"agree": 5, "disagree": 0}, "on_each_pair's_order": {"agree": 9, "disagree": 0, "too_close_to_tell": 1}, "mean_difference": 0.102, "mean_absolute_difference_as_percent_of_the_mean_size": 2.6, "mean_absolute_difference_in_changes_between_members_as_percent_of_their_mean_size": 18.1}}}, {"quantity": "the wurtzite phase's thickness coupling kt², in %", "methods_and_checks": ["DFT, for one domain at 0 K, from structures that the learned potential PET-MAD proposed. Each functional has its own relaxations. Against measurements, the coupling of stress-free cells in r²SCAN+rVV10 had errors of −4 to +94% (7 values) in AlN and its alloys."], "members": [{"member": "n = 0 (Al48N48)", "r²SCAN+rVV10": 6.8, "r²SCAN": 6.4, "PBEsol": 7.6, "LDA": 7.9, "HSE06": 7.1}, {"member": "n = 1 (Al45Si2LiN48)", "r²SCAN+rVV10": 7.0, "r²SCAN": 6.6, "PBEsol": 7.8, "LDA": 8.2, "HSE06": 7.2}, {"member": "n = 2 (Al42Si4Li2N48)", "r²SCAN+rVV10": 6.7, "r²SCAN": 6.3, "PBEsol": 7.5, "LDA": 7.9, "HSE06": 6.9}, {"member": "n = 4 (Al36Si8Li4N48)", "r²SCAN+rVV10": 6.0, "r²SCAN": 5.6, "PBEsol": 6.8, "LDA": 7.2, "HSE06": 6.2}, {"member": "n = 6 (Al30Si12Li6N48)", "r²SCAN+rVV10": 6.7, "r²SCAN": 6.2, "PBEsol": 8.7, "LDA": 9.1, "HSE06": 7.1}], "agreement": {"margin": 0.15, "all methods": {"on_each_member's_sign": {"agree": 5, "disagree": 0}, "on_each_pair's_order": {"agree": 5, "disagree": 2, "too_close_to_tell": 3}}, "r²SCAN against r²SCAN+rVV10": {"on_each_member's_sign": {"agree": 5, "disagree": 0}, "on_each_pair's_order": {"agree": 7, "disagree": 0, "too_close_to_tell": 3}, "mean_difference": -0.42, "mean_absolute_difference_as_percent_of_the_mean_size": 6.3, "mean_absolute_difference_in_changes_between_members_as_percent_of_their_mean_size": 9.5}, "PBEsol against r²SCAN+rVV10": {"on_each_member's_sign": {"agree": 5, "disagree": 0}, "on_each_pair's_order": {"agree": 6, "disagree": 1, "too_close_to_tell": 3}, "mean_difference": 1.04, "mean_absolute_difference_as_percent_of_the_mean_size": 15.7, "mean_absolute_difference_in_changes_between_members_as_percent_of_their_mean_size": 114.3}, "LDA against r²SCAN+rVV10": {"on_each_member's_sign": {"agree": 5, "disagree": 0}, "on_each_pair's_order": {"agree": 6, "disagree": 1, "too_close_to_tell": 3}, "mean_difference": 1.42, "mean_absolute_difference_as_percent_of_the_mean_size": 21.4, "mean_absolute_difference_in_changes_between_members_as_percent_of_their_mean_size": 123.8}, "HSE06 against r²SCAN+rVV10": {"on_each_member's_sign": {"agree": 5, "disagree": 0}, "on_each_pair's_order": {"agree": 5, "disagree": 0, "too_close_to_tell": 5}, "mean_difference": 0.26, "mean_absolute_difference_as_percent_of_the_mean_size": 3.9, "mean_absolute_difference_in_changes_between_members_as_percent_of_their_mean_size": 23.8}}}, {"quantity": "the wurtzite phase's C33, in GPa", "methods_and_checks": ["DFT, for one domain at 0 K, from structures that the learned potential PET-MAD proposed. Each functional has its own relaxations. Against measurements, the stiffness of stress-free cells in r²SCAN+rVV10 had errors of −16 to +14% (19 values) in AlN and its alloys."], "members": [{"member": "n = 0 (Al48N48)", "r²SCAN+rVV10": 384.0, "r²SCAN": 384.0, "PBEsol": 354.0, "LDA": 371.0, "HSE06": 381.0}, {"member": "n = 1 (Al45Si2LiN48)", "r²SCAN+rVV10": 375.0, "r²SCAN": 375.0, "PBEsol": 345.0, "LDA": 361.0, "HSE06": 371.0}, {"member": "n = 2 (Al42Si4Li2N48)", "r²SCAN+rVV10": 375.0, "r²SCAN": 374.0, "PBEsol": 345.0, "LDA": 361.0, "HSE06": 371.0}, {"member": "n = 4 (Al36Si8Li4N48)", "r²SCAN+rVV10": 370.0, "r²SCAN": 368.0, "PBEsol": 340.0, "LDA": 356.0, "HSE06": 366.0}, {"member": "n = 6 (Al30Si12Li6N48)", "r²SCAN+rVV10": 356.0, "r²SCAN": 354.0, "PBEsol": 320.0, "LDA": 336.0, "HSE06": 351.0}], "agreement": {"margin": 1.5, "all methods": {"on_each_member's_sign": {"agree": 5, "disagree": 0}, "on_each_pair's_order": {"agree": 9, "disagree": 0, "too_close_to_tell": 1}}, "r²SCAN against r²SCAN+rVV10": {"on_each_member's_sign": {"agree": 5, "disagree": 0}, "on_each_pair's_order": {"agree": 9, "disagree": 0, "too_close_to_tell": 1}, "mean_difference": -1.0, "mean_absolute_difference_as_percent_of_the_mean_size": 0.3, "mean_absolute_difference_in_changes_between_members_as_percent_of_their_mean_size": 9.8}, "PBEsol against r²SCAN+rVV10": {"on_each_member's_sign": {"agree": 5, "disagree": 0}, "on_each_pair's_order": {"agree": 9, "disagree": 0, "too_close_to_tell": 1}, "mean_difference": -31.2, "mean_absolute_difference_as_percent_of_the_mean_size": 8.4, "mean_absolute_difference_in_changes_between_members_as_percent_of_their_mean_size": 19.7}, "LDA against r²SCAN+rVV10": {"on_each_member's_sign": {"agree": 5, "disagree": 0}, "on_each_pair's_order": {"agree": 9, "disagree": 0, "too_close_to_tell": 1}, "mean_difference": -15.0, "mean_absolute_difference_as_percent_of_the_mean_size": 4.0, "mean_absolute_difference_in_changes_between_members_as_percent_of_their_mean_size": 23.0}, "HSE06 against r²SCAN+rVV10": {"on_each_member's_sign": {"agree": 5, "disagree": 0}, "on_each_pair's_order": {"agree": 9, "disagree": 0, "too_close_to_tell": 1}, "mean_difference": -4.0, "mean_absolute_difference_as_percent_of_the_mean_size": 1.1, "mean_absolute_difference_in_changes_between_members_as_percent_of_their_mean_size": 6.6}}}]}